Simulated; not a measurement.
{"formula": "C6H16N2O10Te2V2", "space_group": "P-1", "property": "Seebeck coefficient against doping and temperature", "of": {"carriers": "holes"}, "method": {"name": "Boltzmann equation at a constant relaxation time, on HSE06's bands with spin–orbit coupling, as our own script fitted them to its levels and r²SCAN's", "program": "The DFT code and BoltzTraP2 26.3.1", "known_error": "In our only tests with gaps over 1 eV in r²SCAN, on three oxides and TiCoSb, whose gaps reach 2.2 eV, it fell short of all 14 measured coefficients, typically by a third. Our checks add no k-points between the lines that a note describes, so a value can occasionally be off by several times what they show, above all where many bands cross near an edge, as in a supercell."}, "notes": ["Each mass is that of one parabolic band with as many holes and the same conductivity or Seebeck coefficient.", "The values without an axis are for grains of all orientations side by side. In so low a symmetry the axes are the conductivity's principal ones, which are found anew at each doping and temperature.", "While one sign of carrier conducts, the coefficient depends on how the relaxation time changes with energy, and not on its length. The second set of values has scattering in proportion to the density of states, which in doped crystals missed measurements by more, nearly always falling short, and sometimes had the wrong sign.", "The highest power factor is sought among the dopings of 10¹⁷ to 10²¹ per cm³ that give the coefficient the carriers' own sign, and leave the Fermi level within 0.5 eV of the gap.", "Doping only moves the Fermi level in the static crystal's bands, which is crude at 10²¹ per cm³. Phonon drag and polarons are left out, and whether the crystal can be so doped or so heated isn't calculated.", "The remaining notes are on the crystal's structure and ground state.", "The gap in r²SCAN+rVV10 is typically 20 to 30% too narrow, by our tests."], "values": {"net_doping_per_cm3": [1e+18, 1e+19, 1e+20, 1e+21], "seebeck_coefficient_microvolt_per_K": {"300 K": [622, 424, 229, 54], "600 K": [684, 486, 288, 94], "900 K": [716, 518, 320, 122]}, "seebeck_coefficient_with_scattering_by_density_of_states_microvolt_per_K": {"300 K": [590, 392, 203, 34], "600 K": [659, 461, 264, 71], "900 K": [693, 494, 296, 99]}, "seebeck_coefficient_by_axis_microvolt_per_K": {"best conducting": {"300 K": [619, 421, 226, 48], "600 K": [677, 478, 280, 86], "900 K": [705, 507, 308, 112]}, "second": {"300 K": [633, 435, 240, 63], "600 K": [697, 499, 301, 102], "900 K": [730, 531, 333, 130]}, "third": {"300 K": [585, 387, 192, 72], "600 K": [676, 478, 284, 123], "900 K": [739, 541, 345, 168]}}, "conductivity_over_relaxation_time_1e18_per_ohm_m_s": {"300 K": [0.012, 0.12, 1.2, 10], "600 K": [0.011, 0.1, 1.0, 8.6], "900 K": [0.0088, 0.088, 0.87, 7.3]}, "conductivity_over_relaxation_time_by_axis_1e18_per_ohm_m_s": {"best conducting": {"300 K": [0.022, 0.22, 2.2, 17], "600 K": [0.019, 0.19, 1.8, 14], "900 K": [0.015, 0.15, 1.5, 12]}, "second": {"300 K": [0.012, 0.12, 1.2, 12], "600 K": [0.012, 0.12, 1.2, 10], "900 K": [0.01, 0.1, 1.0, 9.1]}, "third": {"300 K": [0.0017, 0.017, 0.16, 0.92], "600 K": [0.0012, 0.012, 0.12, 0.96], "900 K": [0.0011, 0.011, 0.1, 0.94]}}, "fermi_level_below_the_valence_band_top_eV": {"300 K": [-0.13, -0.07, 0.0, 0.12], "600 K": [-0.3, -0.18, -0.06, 0.11], "900 K": [-0.5, -0.32, -0.14, 0.08]}, "conductivity_mass_in_electron_masses": {"300 K": [2.3, 2.3, 2.4, 2.8], "600 K": [2.7, 2.7, 2.7, 3.3], "900 K": [3.2, 3.2, 3.2, 3.9]}, "seebeck_mass_in_electron_masses": {"300 K": [2.7, 2.7, 2.7, 1.8], "600 K": [2.2, 2.2, 2.1, 1.7], "900 K": [1.9, 1.9, 1.8, 1.5]}, "highest_power_factor_over_relaxation_time_1e10_W_per_m_K2_s": {"300 K": 7.0, "600 K": 11, "900 K": 13}, "doping_at_that_power_factor_per_cm3": {"300 K": 2e+20, "600 K": 4e+20, "900 K": 5e+20}, "seebeck_coefficient_at_that_power_factor_microvolt_per_K": {"300 K": 167, "600 K": 180, "900 K": 187}, "gap_of_these_bands_eV": 4.22}, "structure": {"cell": {"a": 6.69, "b": 6.973, "c": 8.59, "alpha": 70.92, "beta": 80.55, "gamma": 86.06}, "sites": [["N", "2i", 0.2131, 0.037, 0.4727], ["H", "2i", 0.0387, 0.2821, 0.3457], ["H", "2i", 0.1087, 0.9535, 0.2893], ["H", "2i", 0.1233, 0.3076, 0.5238], ["H", "2i", 0.2481, 0.6037, 0.3697], ["H", "2i", 0.2626, 0.9691, 0.5875], ["H", "2i", 0.3252, 0.6332, 0.5489], ["H", "2i", 0.3443, 0.0983, 0.3878], ["H", "2i", 0.4393, 0.7787, 0.3453], ["V", "2i", 0.1576, 0.2812, 0.935], ["C", "2i", 0.0616, 0.2033, 0.4742], ["C", "2i", 0.1368, 0.8769, 0.417], ["C", "2i", 0.2982, 0.7122, 0.4215], ["O", "2i", 0.0567, 0.7932, 0.9031], ["O", "2i", 0.067, 0.3748, 0.7625], ["O", "2i", 0.3083, 0.0722, 0.9384], ["O", "2i", 0.3054, 0.454, 0.9726], ["O", "2i", 0.4434, 0.8303, 0.7306], ["Te", "2i", 0.3345, 0.7586, 0.9498]], "relaxed_in": "r²SCAN+rVV10", "starting_structure": "a measured one from the Crystallography Open Database"}, "ground_state": {"method": "r²SCAN+rVV10", "program": "dft", "energy_above_hull_meV_per_atom": 161, "magnetic_order": "none"}, "notes_on_the_results": {"notes": ["The bands are r²SCAN's, corrected by a fit to HSE06's own levels at 40 k-points. Near the edges the fit misses a point that is left out of it by about 4 meV, on average.", "The bands have a gap of 4.22 eV, against a gap of 3.28 eV in r²SCAN with spin–orbit coupling.", "Within 0.3 eV of their top, the valence bands have maxima at the zone-boundary point k = (0.5, 0, 0) (one valley). Here k is in the reciprocal axes of the conventional cell. Valleys with a barrier of under 15 meV between them count as one. Where two bands cross, the interpolation can make the crossing look like a valley.", "The sums count the calculated bands' states within 1.2 eV of the band edges, with BoltzTraP2's limit on the Fermi function's argument (fd._FD_XMAX) set to 60. For the second set, our script finds the mean squared velocity at each energy in bins of 0.005 meV, on up to eight randomly shifted k-meshes.", "BoltzTraP2 interpolated the bands from 603 k-points that symmetry leaves distinct, and misses further points near the edges by about 1 meV. The crystal's lattice planes lie up to 8.0 Å apart, so each k-point near a band edge was put on a line of 16 across the zone, at right angles to those planes. As a check, the sums were repeated with lines of half as many, and with a Fourier series that is smoother from one line to the next, each time with other random shifts. That changes the given tables of Seebeck coefficients and conductivities by 3% or less, with a coefficient's size taken as at least 86 μV/K and at most 500."]}, "run_times": {"this_property": ["r²SCAN single point, 2 runs (38 atoms): 9 s (32 k-points) and 19 s (120 k-points) on 16 vCPUs (AMD EPYC).", "r²SCAN single point with band energies, 2 runs (38 atoms, 32 k-points): 14 s (bands at 45 k-points) and 19 s (bands at 106 k-points) on 16 vCPUs (AMD EPYC).", "r²SCAN+SOC single point with band energies, 6 runs (38 atoms, 32 k-points): from 24 s (bands at 4 k-points) to 2.1 min (bands at 76 k-points) on 16 vCPUs (Intel Xeon), summing to 8.3 min.", "Gaussian-process model of a hybrid's correction to the bands, 3 runs: 2 s each on 4 vCPUs (Intel Xeon), summing to 6 s.", "HSE06+SOC single point with band energies, 4 runs (38 atoms, 18 k-points, light settings): from 2.8 min (bands at 6 k-points) to 4.1 min (bands at 9 k-points) on 32 vCPUs (Intel Xeon), summing to 13 min.", "r²SCAN+SOC single point with band energies, 4 runs (38 atoms, 32 k-points, bands at 86 k-points): 73 s to 4.5 min each on 16 vCPUs (Intel Xeon), summing to 9.8 min.", "BoltzTraP2, band interpolation and Boltzmann transport, 3 runs (38 atoms, 12 bands): from 14 s (303 irreducible k-points) to 21 s (603 irreducible k-points) on 4 vCPUs (Intel Xeon), summing to 54 s.", "BoltzTraP2, band interpolation and search for valleys (38 atoms, 12 bands, 265 irreducible k-points): 3 s on 4 vCPUs (Intel Xeon).", "Together these used 12 vCPU-hours."]}}